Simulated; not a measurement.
{"formula": "Ni2VO3(PO4)", "space_group": "Cm", "property": "effective masses", "method": {"name": "r²SCAN+U without spin–orbit coupling or phonons, as the bare bands' conductivity masses, averaged over each edge's carriers at 300 K", "program": "The DFT code and BoltzTraP2 26.3.1"}, "notes": ["A carrier's mass is the harmonic mean over directions.", "The distance to the next band is the least at one k-point, among the states within 0.1 eV of the edge.", "The moments are held in their order, which a real crystal may have lost at 300 K. Another order, even of nearly the same energy, can halve or double a heavy mass.", "These masses can depend strongly on the U, and with the same U two codes differed by a quarter in one of our tests. Real carriers in such a crystal may hop as small polarons, which are left out.", "The remaining notes are on the crystal's structure and ground state.", "In our tests on oxides of divalent Mn or Ni, the gap in r²SCAN with a U was mostly too narrow, by up to 1.8 eV.", "r²SCAN+U can choose the wrong magnetic order, or give one to a crystal that really has none."], "caution": "Some of these results are doubtful; see the notes after them.", "values": {"electron_mass_mₑ": 6.8, "electron_masses_by_direction_mₑ": {"at 15° from a": 5.6, "along b": 6.3, "at 15° from the normal to the ab plane": 9.9}, "electron_density_of_states_mass_mₑ": 8.3, "effective_density_of_conduction_states_at_300_K_per_cm3": 6e+20, "distance_to_the_next_conduction_band_of_its_spin_eV": 0.02, "hole_mass_mₑ": 2.9, "hole_masses_by_direction_mₑ": {"at 4° from [10−1]": 1.6, "along b": 3.9, "at 20° from [101]": 6.6}, "hole_density_of_states_mass_mₑ": 4.4, "effective_density_of_valence_states_at_300_K_per_cm3": 2.3e+20, "distance_to_the_next_valence_band_of_its_spin_eV": 0.16}, "structure": {"cell": {"a": 6.29, "b": 8.38, "c": 4.728, "beta": 102.01}, "sites": [["Ni", "4b", 0, 0.1858, 0], ["V", "2a", 0.2584, 0, 0.5961], ["P", "2a", 0.7313, 0, 0.4045], ["O", "2a", 0.1291, 0, 0.2392], ["O", "2a", 0.5309, 0, 0.5425], ["O", "2a", 0.9213, 0, 0.6756], ["O", "4b", 0.2335, 0.3485, 0.2237], ["O", "4b", 0.2624, 0.1729, 0.7867]], "relaxed_in": "r²SCAN+U (U = 2.4 eV on Ni and 1 eV on V)", "starting_structure": "a calculated one from the Open Quantum Materials Database"}, "ground_state": {"method": "r²SCAN+U", "program": "dft", "energy_above_hull_meV_per_atom": 20, "magnetic_order": "antiferromagnetic"}, "notes_on_the_results": {"notes": ["The magnetic cell is twice as large as the crystal's primitive cell. That folds the bands, so the next band can be the same one, brought from another wavevector."], "on_the_method": {"known_error": "We have no test on magnets or on bands as narrow as its electrons', whose masses depend strongly on the functional and the U, and whose real carriers often hop as small polarons."}}, "run_times": {"this_property": ["r²SCAN+U single point with band energies, 6 runs (22 atoms, 162 k-points, spin-polarised): from 25 s (bands at 2 k-points) to 1.8 min (bands at 320 k-points) on 16 vCPUs (AMD EPYC), summing to 7.1 min.", "BoltzTraP2, band interpolation and Boltzmann transport (22 atoms, 16 bands, 434 irreducible k-points): 9 s on 4 vCPUs (Intel Xeon).", "Together these used 1.9 vCPU-hours."]}}